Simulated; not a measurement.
{"formula": "Y2Zn2Al", "space_group": "Immm", "property": "orbital make-up of the electronic states", "method": {"name": "r²SCAN, with Löwdin's projections of the states", "program": "our DFT code", "known_error": "In our tests on 61 crystals, our DFT code and VASP agreed within 0.05 eV on a centre and 1 point on a share nine times in ten, but another choice of orbitals often changes a share by 10 to 60% of itself, and typically moves a centre by 0.1 eV, or by 0.3 for an early metal's d and 0.7 for a metal's p."}, "notes": ["Our DFT code projects the states on free atoms' orbitals, made orthogonal by Löwdin's method, and our own script averages over energy, so counts and shares are approximate.", "A shell's centre is the mean energy of the middle 80% of its filled states, over all its element's atoms, and its marks are the means around their 10% and 90% points. Its count includes its share of the bonds, so a formally empty shell has one too.", "In our tests against measurement (in arXiv:1505.05245 and arXiv:2007.11150), r²SCAN put the d states of Zn and Cd 1.6 to 3.2 eV too high.", "Energies are from the Fermi level, and states are counted down to −17 eV. A shell may have gaps between its marks, so its centre is a mean and needn't be a level. Weight in a distant band can pull a mark far out, and the centre too.", "Densities of states are of both spins, and are converged to about 5%, except beside narrow peaks and in dips. Those at the Fermi level are averaged over about 0.1 eV, so beside a steep edge they take in its tail.", "The rest of the states lies in shells that aren't named, such as most elements' outer s, or in no orbital, as between the atoms. Most metals' empty p shells aren't projected on, so their neighbours' counts and shares take in part of that weight.", "The d shell of Y is wide enough to take in part of the neighbours' states, so its weight in the filled states and at the Fermi level can be too high."], "values": {"filled_shells": {"Y 4d": {"electrons_per_atom": 2.3, "centre_eV": -1.63, "lower_mark_eV": -5.4, "upper_mark_eV": -0.1}, "Zn 3d": {"electrons_per_atom": 9.9, "centre_eV": -7.39, "lower_mark_eV": -7.7, "upper_mark_eV": -7.1}, "Al 3p": {"electrons_per_atom": 3.1, "centre_eV": -2.29, "lower_mark_eV": -5.9, "upper_mark_eV": -0.6}}, "states_at_the_fermi_level_per_eV_per_atom": 0.77, "mean_states_per_eV_per_atom_in_ranges_from_the_fermi_level": {"−1.5 to 0 eV": 0.66, "−0.3 to 0 eV": 0.84, "0 to 0.3 eV": 0.67, "0 to 1.5 eV": 0.65}, "shares_at_the_fermi_level_percent": {"Y 4d": 71, "Al 3p": 10, "Zn 3d": 1, "the rest": 18}, "states_at_the_fermi_level_per_eV_per_atom_of_its_element": {"Y 4d": 1.37, "Zn 3d": 0.015, "Al 3p": 0.36}}, "structure": {"cell": {"a": 4.251, "b": 5.531, "c": 9.102}, "sites": [["Y", "4i", 0, 0, 0.2949], ["Zn", "4g", 0, 0.2714, 0], ["Al", "2b", 0, 0.5, 0.5]], "relaxed_in": "r²SCAN", "starting_structure": "a calculated one from the Alexandria database"}, "ground_state": {"method": "r²SCAN", "program": "our DFT code", "energy_above_hull_meV_per_atom": 34, "magnetic_order": "none"}, "notes_on_the_results": {"notes": ["Within 1.5 eV of the Fermi level the density of states, per eV and atom and averaged over about 0.1 eV, is highest (1.00) at +0.60 eV. It stays above half of that from −0.83 to +0.93 eV. Within 1.5 eV of the Fermi level it is lowest (0.33) at +1.05 eV."]}, "run_times": {"this_property": ["Our DFT code, r²SCAN single point with density of states (5 atoms, 9×9×9 k-mesh, 17×17×17 k-mesh for the density of states): 39 s on 16 vCPUs (Intel Xeon)."]}}